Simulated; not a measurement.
{"material": "amorphous SiO₂/largely crystalline HfO₂ with an oxide layer of Te, at 10.9×10¹⁴ cations/cm²", "family": "thinner and thicker dipole layers between amorphous silica and largely crystalline hafnia", "design": {"dopant": "Te", "codopant": null, "share": 50, "cations": 12}, "added_cations_1e14_per_cm2": {"Te": 10.88}, "method": "Learned potentials made this structure. NEP89 quenched the two films, and PET-MAD relaxed them, and then, with every mass set to 25 u, melted the middle of the stack at 5000 K, held it at 3200 K for 4.5 ps, cooled it to 1400 K in 9 ps and then to 100 K, and relaxed it. r²SCAN at 500 eV (PAW, Γ point, dipole correction) then relaxed it for up to 12 steps, towards 0.12 eV/Å. Atoms tagged 0 stayed where the potentials put them, and those tagged 2 moved as one body. The undoped stacks' and crystalline oxides' values were calculated beforehand in the DFT code, with the same PAW files. A threshold shift is the vacuum step of a blank, which is the same stack with a layer of HfO₂, less this stack's. The blank's layer has as many cations as this one. What HSE06 adds to the blank is taken from a blank with eight. No cell was tested for whether bonds still join the silica to the hafnia.", "check_against_measurements": "At this dose the method failed its check. With La, Al and Y, mean shifts from the blank were 0.37 V off, where predicting no shift gives 0.29, though the three came out in the measured order. From the stack with no layer, which wasn't the check's zero, they were 0.20 V off. The measured values were interpolated or scaled from other doses, and the other elements and quantities are unchecked at this one. No measured shift was compared for Te.", "limits": "There is no silicon channel, gate metal or fixed charge, and the layer was put at the interface by hand. The potentials have no explicit long-range electrostatics. PET-MAD's energies favour large dipoles more than r²SCAN's do, so it probably exaggerates differences between layers. The slab's free faces can set its gap. The melt's height is fixed by an assumed volume for each oxide, which the added thickness mostly repeats.", "note": "This is one small glass. Its step scatters from glass to glass by 0.6 to 1.2 V, depending on the layer, so only the mean of many is a prediction. A state's shares are as the DFT code divides it among the atoms, and another division would give other shares.", "zero_of_the_shifts": "The blank only adds HfO₂ to HfO₂, which should shift nothing, yet its vacuum step lies 0.41 ± 0.05 V from that of the stack with no layer, for an unknown cause. So the zero of these shifts is unsure by about that much, and those from the blank were mostly more negative than the measured ones.", "threshold_shift_of_all_cells_V": {"mean": -0.941, "standard_error": 0.08, "cells": 128, "mean_from_the_stack_with_no_layer": -0.531}, "r2SCAN": {"vacuum_step_hafnia_less_silica_eV": -0.983, "slab_gap_eV": 2.929, "highest_filled_state_shares": {"O": 0.67, "Si": 0.02, "Hf": 0.0, "Te": 0.31}, "lowest_empty_state_shares": {"O": 0.43, "Si": 0.02, "Hf": 0.01, "Te": 0.54}, "threshold_shift_V": -0.542, "largest_force_left_eV_per_angstrom": 1.732, "dopants": {"Te": {"effective_coordination_number": 3.37, "oxygen_bond_angstrom": 1.928, "share_of_its_oxygens_on_Si": 0.39, "share_of_its_oxygens_on_Hf": 0.27}}, "Si_O_Si_bridges": 41, "oxygens_on_one_Si": 14, "O_O_bonds": 0}, "structure_from_the_learned_potentials": {"cell_angstrom": [10.5, 10.5, 32.0], "elements": "O O Si Si O O O O O Si O O O Si Si Si O O Si O Si O O Si O Si O Si O O O O O O O Si Si O Si O Si Si Si O O O Si Si O Si O O O O Si O O Si O O O O O O Si O O O O O Si O Hf O O O O Hf Hf Hf O O O O O Hf O Hf O Hf O O O O Hf Hf O O Hf O O O Hf Hf Hf O O O O Hf O O Hf O O Hf Hf O O O O O O O O Hf O Hf O O O O Hf O O O Hf Hf O Hf O O Hf O O O O Te O Te O O O Te O Te O O O O O Te O O O Te O O O Te O O Te O Te Te Te Te O O", "tags": "010111000101001111101011001110110110000000100001010000011011101101010011221212221111212121112222121211121222112221121122122111121112122122211212111111111111111111111111111111111111", "positions_angstrom": [[4.548, 9.423, 6.372], [9.742, 3.611, 9.468], [1.286, 8.733, 8.981], [10.268, 3.161, 10.937], [7.844, 1.848, 13.959], [2.993, 1.144, 10.447], [8.358, 1.677, 8.542], [8.595, 7.397, 7.835], [8.01, 4.345, 7.647], [4.083, 6.459, 10.347], [7.079, 8.586, 5.882], [0.457, 1.688, 10.983], [4.397, 6.359, 8.758], [4.321, 5.8, 7.262], [5.044, 8.632, 12.007], [3.582, 8.422, 14.648], [8.745, 8.943, 9.899], [4.551, 3.168, 10.859], [9.298, 6.728, 11.978], [0.946, 1.65, 8.524], [9.322, 7.519, 9.268], [2.76, 8.645, 8.293], [5.827, 1.251, 9.748], [8.2, 0.752, 17.976], [8.089, 6.135, 5.656], [7.242, 4.876, 6.302], [6.559, 8.304, 11.491], [4.316, 1.897, 9.884], [4.933, 10.221, 12.152], [6.336, 0.711, 5.4], [4.116, 7.997, 10.837], [2.608, 5.897, 10.669], [6.229, 2.314, 7.439], [6.706, 3.781, 12.346], [9.242, 2.013, 17.681], [0.662, 1.818, 6.913], [0.393, 9.435, 6.306], [3.767, 2.085, 8.374], [6.037, 2.273, 5.842], [2.039, 2.406, 6.337], [8.977, 3.139, 8.111], [6.831, 1.205, 8.44], [1.448, 0.953, 9.946], [0.237, 0.528, 6.007], [6.647, 10.227, 7.819], [4.456, 2.57, 5.701], [3.451, 2.866, 6.956], [7.982, 9.062, 11.338], [1.895, 8.942, 5.864], [1.523, 5.611, 11.817], [9.952, 2.892, 6.828], [6.951, 3.549, 5.33], [3.434, 4.455, 7.238], [9.718, 8.455, 5.713], [8.378, 7.651, 6.248], [8.007, 8.206, 16.784], [0.889, 4.19, 11.448], [3.227, 8.516, 6.719], [7.826, 0.146, 11.704], [0.411, 6.756, 11.917], [6.875, 1.186, 18.833], [3.613, 6.975, 6.392], [2.971, 7.111, 15.444], [5.114, 5.624, 11.3], [6.135, 9.835, 6.321], [8.846, 6.463, 10.408], [0.512, 7.299, 9.157], [8.942, 8.281, 12.4], [0.296, 9.447, 7.919], [5.799, 5.492, 6.696], [5.177, 4.16, 11.982], [1.278, 9.833, 10.16], [1.536, 0.166, 25.14], [5.37, 8.92, 24.661], [5.555, 6.977, 17.363], [0.167, 0.17, 26.613], [1.306, 3.65, 22.976], [9.373, 1.915, 26.241], [1.535, 7.166, 25.139], [9.373, 8.914, 26.243], [9.236, 7.276, 22.854], [1.433, 9.05, 21.065], [1.704, 1.892, 21.114], [9.355, 0.166, 22.072], [5.416, 7.169, 26.619], [7.826, 7.082, 21.314], [8.227, 0.165, 26.669], [5.118, 5.404, 22.512], [2.648, 1.916, 24.857], [10.387, 5.453, 22.593], [3.81, 5.521, 20.743], [4.615, 1.331, 20.512], [0.168, 7.169, 26.614], [8.227, 3.666, 26.668], [4.12, 8.914, 26.244], [6.784, 7.166, 25.145], [4.08, 3.524, 22.385], [0.12, 5.422, 24.656], [2.772, 0.079, 21.064], [7.896, 1.916, 24.857], [10.245, 10.375, 15.214], [1.216, 0.179, 23.031], [7.848, 3.808, 21.378], [1.535, 3.666, 25.14], [5.238, 8.91, 22.526], [8.227, 7.165, 26.67], [5.416, 0.168, 26.618], [7.896, 5.417, 24.856], [6.558, 5.407, 21.136], [5.382, 1.827, 22.541], [7.898, 8.915, 24.857], [5.416, 3.668, 26.619], [4.12, 5.415, 26.245], [9.289, 3.595, 22.8], [1.3, 5.413, 21.157], [4.12, 1.915, 26.246], [7.81, 0.173, 20.81], [7.015, 1.95, 21.289], [0.121, 8.92, 24.657], [5.37, 5.421, 24.662], [4.002, 7.113, 22.774], [0.167, 3.667, 26.612], [2.975, 3.667, 26.668], [6.764, 9.953, 14.182], [7.362, 7.264, 19.311], [0.124, 1.924, 22.488], [6.505, 7.169, 22.972], [6.785, 0.165, 25.146], [6.53, 0.138, 23.025], [9.646, 8.129, 20.595], [6.436, 4.302, 15.218], [2.975, 0.166, 26.668], [2.581, 7.197, 21.265], [0.12, 1.921, 24.655], [2.649, 8.916, 24.853], [3.953, 8.777, 20.899], [9.372, 5.416, 26.242], [6.784, 3.666, 25.145], [5.369, 1.921, 24.661], [2.508, 3.811, 21.176], [1.722, 7.179, 19.245], [2.974, 7.166, 26.667], [10.493, 8.922, 22.512], [2.648, 5.416, 24.855], [4.394, 9.141, 15.896], [4.319, 3.995, 13.381], [5.344, 3.714, 18.512], [1.021, 0.212, 13.762], [7.897, 0.214, 16.478], [8.465, 9.388, 15.227], [6.504, 3.696, 23.035], [9.728, 6.556, 18.161], [8.876, 10.302, 19.096], [6.48, 0.858, 12.922], [3.03, 0.15, 18.988], [0.113, 8.106, 18.918], [1.296, 7.222, 22.945], [2.163, 5.59, 13.32], [8.604, 5.685, 12.94], [8.034, 4.023, 19.156], [2.387, 9.364, 14.135], [9.751, 3.394, 18.891], [9.101, 3.076, 12.022], [4.022, 0.206, 22.663], [4.571, 7.976, 13.446], [3.901, 4.802, 18.327], [2.644, 3.588, 19.097], [9.086, 5.451, 21.07], [3.678, 4.334, 16.249], [4.872, 3.349, 15.129], [0.143, 7.18, 14.868], [9.581, 2.452, 20.549], [4.727, 1.085, 18.621], [6.83, 8.98, 21.145], [4.332, 8.364, 17.68], [7.697, 6.539, 17.669], [1.448, 5.954, 15.084], [8.214, 3.777, 13.583], [1.807, 1.685, 14.416], [5.493, 9.715, 18.33]]}, "structure_after_r2SCAN": {"cell_angstrom": [10.5, 10.5, 32.0], "elements": "O O Si Si O O O O O Si O O O Si Si Si O O Si O Si O O Si O Si O Si O O O O O O O Si Si O Si O Si Si Si O O O Si Si O Si O O O O Si O O Si O O O O O O Si O O O O O Si O Hf O O O O Hf Hf Hf O O O O O Hf O Hf O Hf O O O O Hf Hf O O Hf O O O Hf Hf Hf O O O O Hf O O Hf O O Hf Hf O O O O O O O O Hf O Hf O O O O Hf O O O Hf Hf O Hf O O Hf O O O O Te O Te O O O Te O Te O O O O O Te O O O Te O O O Te O O Te O Te Te Te Te O O", "tags": "010111000101001111101011001110110110000000100001010000011011101101010011221212221111212121112222121211121222112221121122122111121112122122211212111111111111111111111111111111111111", "positions_angstrom": [[4.548, 9.423, 6.372], [9.814, 3.643, 9.403], [1.286, 8.733, 8.981], [10.452, 3.25, 10.839], [8.273, 1.922, 13.595], [2.966, 1.216, 10.484], [8.358, 1.677, 8.542], [8.595, 7.397, 7.835], [8.01, 4.345, 7.647], [4.138, 6.55, 10.342], [7.079, 8.586, 5.882], [0.374, 1.665, 10.975], [4.397, 6.359, 8.758], [4.321, 5.8, 7.262], [5.257, 8.658, 11.995], [3.958, 8.414, 14.663], [8.841, 8.975, 9.827], [4.622, 3.229, 10.713], [9.202, 6.662, 11.957], [0.946, 1.65, 8.524], [9.336, 7.518, 9.25], [2.76, 8.645, 8.293], [5.82, 1.222, 9.736], [9.176, 1.212, 17.567], [8.089, 6.135, 5.656], [7.242, 4.876, 6.302], [6.753, 8.324, 11.478], [4.321, 1.893, 9.868], [5.137, 10.241, 12.23], [6.336, 0.711, 5.4], [4.324, 8.085, 10.803], [2.608, 6.207, 10.694], [6.229, 2.314, 7.439], [6.844, 3.734, 12.152], [10.25, 2.421, 17.222], [0.662, 1.818, 6.913], [0.393, 9.435, 6.306], [3.767, 2.085, 8.374], [6.037, 2.273, 5.842], [2.039, 2.406, 6.337], [8.977, 3.139, 8.111], [6.831, 1.205, 8.44], [1.424, 0.96, 9.959], [0.237, 0.528, 6.007], [6.647, 10.227, 7.819], [4.456, 2.57, 5.701], [3.451, 2.866, 6.956], [8.155, 9.098, 11.292], [1.895, 8.942, 5.864], [1.624, 5.503, 11.745], [9.952, 2.892, 6.828], [6.951, 3.549, 5.33], [3.434, 4.455, 7.238], [9.718, 8.455, 5.713], [8.378, 7.651, 6.248], [9.156, 8.819, 16.303], [1.363, 4.032, 11.115], [3.227, 8.516, 6.719], [7.955, 0.172, 11.632], [0.257, 6.265, 11.999], [7.867, 1.597, 18.474], [3.613, 6.975, 6.392], [3.235, 7.124, 15.373], [5.127, 5.646, 11.276], [6.135, 9.835, 6.321], [8.801, 6.469, 10.364], [0.512, 7.299, 9.157], [9.163, 8.283, 12.285], [0.296, 9.447, 7.919], [5.799, 5.492, 6.696], [5.306, 4.149, 11.856], [1.305, 9.834, 10.162], [2.637, 0.5, 24.646], [6.472, 9.254, 24.166], [6.84, 7.418, 16.538], [1.269, 0.503, 26.118], [2.396, 3.972, 22.498], [10.474, 2.249, 25.746], [2.636, 7.5, 24.644], [10.474, 9.248, 25.748], [10.306, 7.614, 22.336], [2.489, 9.39, 20.529], [2.8, 2.213, 20.655], [10.45, 0.519, 21.579], [6.517, 7.503, 26.124], [8.906, 7.424, 20.765], [9.329, 0.499, 26.174], [6.215, 5.738, 22.023], [3.749, 2.25, 24.362], [11.44, 5.8, 22.109], [4.865, 5.84, 20.308], [5.687, 1.655, 20.017], [1.27, 7.502, 26.119], [9.329, 4.0, 26.173], [5.222, 9.248, 25.75], [7.886, 7.5, 24.651], [5.182, 3.84, 21.921], [1.222, 5.756, 24.161], [3.868, 0.413, 20.595], [8.997, 2.25, 24.362], [11.149, 10.87, 15.16], [2.313, 0.496, 22.531], [8.928, 4.158, 20.874], [2.637, 4.0, 24.645], [6.33, 9.229, 22.046], [9.328, 7.499, 26.175], [6.518, 0.502, 26.123], [8.998, 5.751, 24.361], [7.637, 5.758, 20.625], [6.463, 2.166, 22.056], [9.0, 9.249, 24.362], [6.518, 4.002, 26.125], [5.221, 5.749, 25.751], [10.375, 3.942, 22.302], [2.369, 5.756, 20.723], [5.222, 2.248, 25.751], [8.854, 0.509, 20.386], [8.114, 2.3, 20.852], [1.222, 9.254, 24.162], [6.471, 5.754, 24.167], [5.091, 7.442, 22.315], [1.269, 4.001, 26.117], [4.077, 4.001, 26.173], [7.148, 10.073, 14.232], [8.403, 7.577, 18.721], [1.213, 2.252, 21.995], [7.607, 7.502, 22.465], [7.886, 0.499, 24.651], [7.646, 0.458, 22.506], [10.707, 8.514, 20.084], [6.666, 4.252, 14.809], [4.077, 0.499, 26.173], [3.667, 7.512, 20.805], [1.222, 2.255, 24.16], [3.75, 9.25, 24.358], [5.031, 9.098, 20.45], [10.473, 5.75, 25.747], [7.885, 4.0, 24.651], [6.47, 2.255, 24.167], [3.579, 4.148, 20.754], [2.788, 7.495, 18.79], [4.076, 7.5, 26.172], [11.574, 9.261, 22.021], [3.749, 5.75, 24.36], [4.783, 9.156, 15.86], [4.449, 3.848, 13.238], [6.151, 3.9, 18.07], [2.014, 0.674, 13.884], [8.653, 0.794, 16.09], [9.197, 10.036, 14.805], [7.602, 4.059, 22.54], [10.842, 7.108, 17.639], [9.882, 10.716, 18.624], [6.719, 0.891, 12.938], [4.153, 0.395, 18.536], [1.284, 8.57, 18.482], [2.379, 7.593, 22.458], [2.316, 5.504, 13.234], [8.203, 5.913, 12.958], [9.081, 4.372, 18.665], [2.81, 9.437, 14.16], [10.807, 3.802, 18.396], [9.434, 3.687, 11.971], [5.127, 0.54, 22.19], [4.855, 7.931, 13.41], [4.759, 5.026, 17.783], [3.494, 3.976, 18.689], [10.171, 5.797, 20.552], [4.093, 4.31, 15.998], [5.124, 3.164, 14.886], [0.425, 7.275, 14.625], [10.708, 2.859, 20.04], [5.798, 1.395, 18.115], [7.88, 9.295, 20.617], [5.575, 8.517, 17.536], [8.858, 7.059, 17.031], [1.685, 6.046, 14.975], [8.282, 3.953, 13.515], [3.101, 1.802, 14.811], [6.614, 10.081, 17.765]]}, "run_times": ["melt and quench of 2 cells with the learned potential PET-MAD, 64 runs (180 atoms): 2,871 to 10,060 s each on 4 vCPUs (AMD EPYC, Intel Xeon).", "r²SCAN relaxation, 128 runs (180 atoms): 181 to 1,734 s each on 16 vCPUs (AMD EPYC, Intel Xeon).", "HSE06 single point, 4 runs (180 atoms): 1,315 to 2,470 s each on 16 vCPUs (Intel Xeon)."]}